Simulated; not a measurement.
{"formula": "La8RhIr5", "space_group": "I-4", "property": "electric field gradients and quadrupole couplings", "method": {"name": "r²SCAN", "program": "dft", "known_error": "These runs use's own PAW data, which differ from the ground state's."}, "notes": ["The gradients are for atoms at rest. Vzz is the tensor's principal value of largest size. A coupling is the size of eQVzz/h, for the isotope's tabulated quadrupole moment Q (Stone, IAEA, INDC(NDS)-0833, 2021). A site's number counts its element's sites in the structure's order.", "Spin–orbit coupling is left out, which can move the gradients at and beside Ir. In our tests it moved some heavy elements' by next to nothing, and Bi's in Bi₂Se₃ by over half."], "caution": "Some of these results are doubtful; see the notes after them.", "values": {"sites": {"La1": {"Vzz_1e21_V_per_m2": -4.24, "asymmetry": 0.29, "isotope": "139La", "quadrupole_coupling_size_MHz": 21.1, "highest_NQR_line_MHz": 4.49}, "La2": {"Vzz_1e21_V_per_m2": -3.68, "asymmetry": 0.35, "isotope": "139La", "quadrupole_coupling_size_MHz": 18.3, "highest_NQR_line_MHz": 3.87}, "Rh": {"Vzz_1e21_V_per_m2": -10.4, "asymmetry": 0.0}, "Ir1": {"Vzz_1e21_V_per_m2": -24.8, "asymmetry": 0.0, "Vzz_axis": "along c", "isotope": "191Ir", "quadrupole_coupling_size_MHz": 490, "highest_NQR_line_MHz": 245}, "Ir2": {"Vzz_1e21_V_per_m2": -25.1, "asymmetry": 0.01, "Vzz_axis": "at right angles to c", "isotope": "191Ir", "quadrupole_coupling_size_MHz": 494, "highest_NQR_line_MHz": 247}}}, "structure": {"cell": {"a": 8.99, "c": 8.991}, "sites": [["La", "8g", 0.0552, 0.3065, 0.9323], ["La", "8g", 0.0581, 0.1947, 0.321], ["Rh", "2a", 0, 0, 0], ["Ir", "2c", 0, 0.5, 0.25], ["Ir", "8g", 0.1267, 0.2498, 0.6272]], "relaxed_in": "r²SCAN", "starting_structure": "a calculated one from the Alexandria database"}, "ground_state": {"method": "r²SCAN", "program": "dft", "energy_above_hull_meV_per_atom": 3, "magnetic_order": "none"}, "notes_on_the_results": {"notes": ["By Löwdin's projections in the DFT code, Ir1's d orbitals hold 8.18 electrons, and dxy + dx²−y² − (dxz + dyz)/2 − dz² is −0.05, with z along the axis of Vzz; Ir2's d orbitals hold 8.19 electrons, and dxy + dx²−y² − (dxz + dyz)/2 − dz² is −0.06, with z along the axis of Vzz. These counts move charge from anions to cations, so they compare only between sites with like neighbours, and to about 0.03 electron. A positive imbalance makes Vzz more positive, but uneven p orbitals, which aren't counted, often outweigh it.", "The gradient at Ir1 and Ir2 is less sure than the known error says.", "At La1, La2 and Rh, a coarser mesh of k-points may change the gradient by up to a quarter, or by 0.04 × 10²¹ V/m² where it is small."]}, "run_times": {"this_property": ["r²SCAN single point with electric field gradients (14 atoms, 500 k-points): 4.0 min on 4 vCPUs (Intel Xeon).", "r²SCAN single point with electric field gradients on a coarser k-mesh as a check (14 atoms, 256 k-points): 2.8 min on 4 vCPUs (Intel Xeon).", "r²SCAN single point (14 atoms, 256 k-points): 27 s on 16 vCPUs (AMD EPYC).", "Together these used 35 vCPU-minutes."]}}